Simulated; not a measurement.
{"title": "A matched pair for the selective deposition of Ru: Ru(EtCp)₂, with Hacac as the inhibitor, on TaN(100) and on SiOCH", "precursor": "Ru(EtCp)₂ [bis(ethylcyclopentadienyl)ruthenium]", "inhibitor": "Hacac [acetylacetone (enol)]", "series": ["Selective deposition: Ru(EtCp)₂ [bis(ethylcyclopentadienyl)ruthenium], after Hacac [acetylacetone (enol)], on two surfaces. The first is each member in turn, and the second is methylated amorphous SiO₂ (a model of SiOCH), with 2.8 Si–CH₃ and 1.4 OH per nm²", "Selective deposition: Ru(EtCp)₂ [bis(ethylcyclopentadienyl)ruthenium], after each inhibitor, on two surfaces. The first is bare cubic TaN(100), distorted, and the second is methylated amorphous SiO₂ (a model of SiOCH), with 2.8 Si–CH₃ and 1.4 OH per nm²"], "method": "Plane-wave PAW DFT, on periodic slabs. Learned potentials quenched any glass and proposed the poses and paths, and r²SCAN+rVV10 refined the lowest, so it gives the structures, bond lengths and charges. The other functionals' energies are single points on those structures, with hybrids only where the slab has a gap. A lower pose or path may exist, and only a few sorts of first reaction were searched. On a layer those were up to three sorts at what is left of the surface, and one attack on the inhibitor.", "known_errors": "Such calculations failed our test of whether they predict a measured selectivity. A kinetic rule, which we fixed beforehand, turned their energies into a call of growth on one surface, on the other, or with no selectivity. It was right for 22 of 50 published cases (44%), where always saying “no selectivity” is right for 25. Of the 25 selective cases it got 6 and had 3 backwards, and it called 9 of the other 25 selective. Where all the functionals agreed it was right for 19 of 38. On 24 further cases it got 11, as does that same guess. This tests the slabs, the energies and that rule together, and says nothing of any one energy's accuracy. The simpler comparisons of rates that are given here weren't tested themselves, and neither they nor the methods' agreement should be read as a forecast of whether or where a film grows. Each surface is one small, ideal patch, which is taken to stay as it is. A rate is that of the most reactive site that was found, however scarce, so a face with few such sites can seem as reactive as one with many. Steps, grain boundaries, dirt, later reactions, the precursor's decomposition in the gas and the growth of nuclei are left out, so a ratio of first steps' rates isn't a film's selectivity. This method's transition states missed our check against measurements: r²SCAN+rVV10 put 18 of 19, mostly of small molecules on silicon and metals, lower against the gas than experiments do, and was off by 0.38 eV on average (76% of their mean size, or 3.7 decades in a rate at 250 °C), and rev-vdW-DF2 by 0.30 eV (59%). A second check judged r²SCAN+rVV10's mean errors by pass marks that we fixed beforehand. Its measurements are mostly of small molecules, and its desorptions mostly of weakly bound ones, near 200 K. The 55 free-energy barriers to desorption from metals were 22% off, mostly too high, which passes, but is no better than guessing one value for all (rev-vdW-DF2 was 30% off, mostly too low, and misses). Without Au and Ag r²SCAN+rVV10's error is 32%, which would miss. The 31 on bare oxides and graphite were 18% off, which passes (rev-vdW-DF2 was 29% off, and misses). The 20 prefactors of desorption were 1.5 decades off, mostly too high, which only just passes, but is no better than guessing one value for all. The 16 free-energy barriers to a first reaction on metals were 26% off, mostly too low, which misses (rev-vdW-DF2 was 26% off, mostly too low, and misses). The 14 free-energy barriers to a layer's decomposition on metals were 51% off, mostly too high, which misses, and is no better than guessing one value for all (rev-vdW-DF2 was 50% off, and misses). The worst was four times too high, in a perfect layer that left its fragments no free site, and 3 more layers gave no value. The 10 chances that a precursor reacts at a collision were 4.2 decades off, too high in 8, which misses, and is no better than guessing one value for all (rev-vdW-DF2 was 4.0 decades off, too high in 8, and misses). About half of those references are our estimates from the dose that saturates a face, whereas the calculation is for its best site. The 12 chances that H₂ or CH₄ reacts at a collision with a metal were 1.6 decades off, too high in 12, which passes (rev-vdW-DF2 was 1.0 decades off, too high in 10, and passes). The 43 full layers' densities were 27% off, which misses. On metals the outcome was right for 42 of 43 molecules that react on heating, and 18 of 27 that leave whole, which misses. Another 5 of its slowest cases hadn't ended. No rate was checked for a precursor of Mo, Ru or Hf, on a native oxide, or for any precursor on a layer. The TaN(100) slab isn't in its lowest form. The values here count from the slab as it was prepared, unless they say otherwise. We didn't test whether a state has taken a lower form. Our TaN(100) has only three planes, which may be too few. The SiOCH slab may not be in its lowest form. ", "definitions": "Energies are electronic ones, in eV, with no zero-point term. A binding energy, a top and a reaction energy count from the surface and the molecule apart, and are negative where they lie lower. A reaction's top is its highest saddle, or what stands in for one, and its products may lie higher still. Its barrier is that top above the whole molecule's bound state, as it's given. No barrier was searched between that state and the gas or a path's start, so the desorption barrier is taken as the binding's size. A reaction's values are those of the site where its path was followed, and its product may lie lower at another. A table of the fastest reaction's rates takes each method's own fastest at each temperature. But on a layer each reaction's way in from the gas was followed too, and gives the top where it's the harder step. A star marks what is bound to the surface, and ·H a molecule or ligand that has taken up a hydrogen.", "rates": {"about": "Rates are by transition-state theory, from each named method's energies on r²SCAN+rVV10's structures, with a value for each temperature. The spread is the range of the methods' logarithms. rev-vdW-DF2 and optB88-vdW are close kin, so their agreement shows little. Gases are ideal, with their translation, rigid rotation, symmetry number and spin. Calculated vibrations are r²SCAN+rVV10's harmonic ones, of the whole molecule and of the surface's light atoms that it engages. A small imaginary one counts as real, and any under 50 cm⁻¹ is raised to that. Estimated vibrations come from a rule of ours, which turns a gas's rigid motions into soft vibrations and is fitted to calculated ones, so their prefactors are only typical ones. On 919 calculated states, most of them outside that fit, it misses the free energy's thermal part by 12% on average (about 13-fold in a rate at 280 °C), and by far more with bulky ligands, so it's shifted to match a like calculated state where there is one. For a bulky precursor that is bonded or reacting on an insulator's layer, that shift instead comes from fits of ours to how tightly its structure is held, made on about 4,000 calculated states. With each face left out in turn, they miss those states' thermal part by 5% on average (about threefold in a rate at 250 °C). They're less sure in the most crowded states, and at a top that is no saddle. On a conductor's layer the same fits are used, and are less sure, since they were made on insulators. They're corrected there by half of their mean miss on the clean face, for that precursor or else for others. Every site is taken to cover 0.2 nm², to match the calculated one, to ignore its neighbours and to trap each molecule that strikes it while it's empty. Desorption follows from that by detailed balance. “At once” marks a constant over kT/h, about 10¹³ s⁻¹, where this theory fails and no spread is given. A reaction's rate is how fast an unreacted site is converted for good, if that were its only reaction. A product can fall back until its by-product leaves, or until a further step uses it up, which is assumed to take a second. Only the time that a site spends unreacted is counted, so a rate can exceed that step's. An H atom that splits off an arriving molecule on a metal is assumed not to return. The rate includes the wait for a molecule, so it can't exceed the collisions, and methods that all reach that limit may still differ on the barrier. Tunnelling, other conformers and a weakly bound molecule's free gliding are left out, so the spread isn't the whole error. These are single steps on an ideal face, and not rates of growth.", "celsius": [150, 250, 350], "pressures_Pa": {"precursor": 10, "inhibitor": 100}}, "surfaces": {"TaN(100)": {"is": "bare cubic TaN(100), distorted", "note": "Real cubic TaN has vacancies. This perfect, thin slab distorts, which lifts one top N in four and lowers the energy by about 0.17 eV for each top Ta. That pattern is this cell's, not a measured one, and an adsorbate can change it.", "work_function_eV": {"r²SCAN+rVV10": 3.34}}, "SiOCH": {"is": "methylated amorphous SiO₂ (a model of SiOCH), with 2.8 Si–CH₃ and 1.4 OH per nm²", "note": "This is one patch of 1.5 nm² of one glass, whose sites differ from each other and from other patches'. It has strained small rings, and hollows about 5 Å deep. Its methyls are all on top, where a real low-k film also has them inside, and often pores.", "slab's_band_edges_from_the_vacuum_eV": {"r²SCAN+rVV10": {"highest_filled": -7.73, "lowest_empty": -1.43}, "HSE06-D3(BJ)": {"highest_filled": -8.57, "lowest_empty": -1.24}}}}, "precursor_on_the_clean_surfaces": {"TaN(100)": {"cell": "1.54 nm², 96 atoms before the gas, 3×3 k-points and 510 eV", "doubts": ["Some of these results are doubtful; see the notes after them."], "whole_molecule": {"held_by": "no bond or hydrogen bond, going by distances", "shortest_distances_Å": {"its H to the face's Ta": 2.38}, "bader_charge_of_the_bound_molecule_e": -0.04, "binding_energy_eV": {"r²SCAN+rVV10": -1.19, "rev-vdW-DF2": -0.9, "optB88-vdW": -1.09, "spread": "0.29 eV (24%)"}, "vibrations": "calculated", "desorption": {"log10_prefactor_per_second_at_250_C": 17.5, "log10_rate_constant_per_second": {"r²SCAN+rVV10": [4.3, 6.8, 8.5], "rev-vdW-DF2": [7.7, 9.6, 10.9], "optB88-vdW": [5.4, 7.8, 9.3], "spread": [3.4, 2.8, 2.4]}}}, "fastest_reaction_by_r²SCAN+rVV10_at_250_C": {"equation": "Ru(EtCp)₂ → Ru(EtCp)* + EtCp*", "doubts": ["Some of these results are doubtful; see the notes after them."], "sort": "scission of its Ru–EtCp bond", "lengths_at_its_top_Å": {"Ru–C, parting": 2.4}, "bader_charge_of_the_gas's_atoms_at_its_end_e": -1.03, "vibrations": "calculated", "log10_prefactor_per_second_at_250_C": 12.4, "notes_on_the_results": {"doubts": ["One of its bonds parts where no saddle was located, so its saddle is that of another stage.", "Its reaction energy is that of a lower form of the product, to which no way was calculated."]}}, "other_reactions": [{"equation": "Ru(EtCp)₂ → C₁₄H₁₇Ru* + H*, by C–H scission, on the face's metal atoms", "doubts": ["Some of these results are doubtful; see the notes after them."], "notes_on_the_results": {"doubts": ["Its reaction energy is that of a lower form of the product, to which no way was calculated."]}}, {"equation": "Ru(EtCp)₂ → C₁₄H₁₇Ru* + H*, by C–H scission, with the H going to the face's N", "notes_on_the_results": {"doubts": ["At 250 °C its product mostly falls back."]}}], "notes_on_the_results": {"doubts": ["The single point of the bound molecule has a force of 0.10 eV/Å, where the run that made its structure had 0.02. That run had no spin, and the single point has moments."]}}, "SiOCH": {"whole_molecule": {"held_by": "no bond or hydrogen bond, going by distances", "shortest_distances_Å": {"its C to the face's H": 2.1}, "bader_charge_of_the_bound_molecule_e": 0.03, "binding_energy_eV": {"r²SCAN+rVV10": -0.84, "rev-vdW-DF2": -0.77, "optB88-vdW": -1.1, "HSE06-D3(BJ)": -0.97, "ωB97M-V": -0.9, "spread": "0.33 eV (39%)"}, "vibrations": "calculated", "desorption": {"log10_prefactor_per_second_at_250_C": 17.3, "log10_rate_constant_per_second": {"r²SCAN+rVV10": [8.6, 10.3, 11.4], "rev-vdW-DF2": [9.3, 10.9], "optB88-vdW": [5.5, 7.8, 9.3], "HSE06-D3(BJ)": [7.0, 9.0, 10.3], "ωB97M-V": [7.8, 9.6, 10.8]}}}, "fastest_reaction_by_r²SCAN+rVV10_at_250_C": {"equation": "O–H* + Ru(EtCp)₂ → O–Ru(EtCp)* + EtCpH", "doubts": ["Some of these results are doubtful; see the notes after them."], "sort": "exchange of its EtCp with the face's O–H", "lengths_at_its_top_Å": {"O–H, parting": 1.24, "H–C, forming": 1.35, "Ru–O, forming": 2.17}, "reaction_energy_with_the_by_product_in_the_gas_eV": {"r²SCAN+rVV10": 1.98, "rev-vdW-DF2": 1.89, "optB88-vdW": 1.57, "HSE06-D3(BJ)": 1.96}, "desorption_barrier_of_the_by_product_eV": {"r²SCAN+rVV10": 1.73, "rev-vdW-DF2": 1.62, "optB88-vdW": 1.71, "HSE06-D3(BJ)": 1.57, "ωB97M-V": 1.57, "spread": "0.16 eV (9%)"}, "vibrations": "calculated", "log10_prefactor_per_second_at_250_C": 12.2, "notes_on_the_results": {"doubts": ["A stretch of its way has no located saddle, and a higher one may lie there."]}}}}, "inhibitor_on_the_clean_surfaces": {"TaN(100)": {"cell": "1.54 nm², 96 atoms before the gas, 3×3 k-points and 540 eV", "doubts": ["Some of these results are doubtful; see the notes after them."], "whole_molecule": {"held_by": "2 bonds between its O and the face's Ta and 2 bonds between its C and the face's Ta", "shortest_distances_Å": {"its O to the face's Ta": 2.08, "its C to the face's Ta": 2.3}, "its_most_stretched_bond": "C–O, by 16%", "bader_charge_of_the_bound_molecule_e": -1.18, "binding_energy_eV": {"r²SCAN+rVV10": -3.48, "rev-vdW-DF2": -3.02, "optB88-vdW": -3.16, "spread": "0.46 eV (13%)"}, "vibrations": "calculated", "desorption": {"log10_prefactor_per_second_at_250_C": 20.2, "log10_rate_constant_per_second": {"r²SCAN+rVV10": [-20.4, -12.6, -7.4], "rev-vdW-DF2": [-15.0, -8.3, -3.7], "optB88-vdW": [-9.6, -4.8]}}}, "fastest_reaction_by_r²SCAN+rVV10_at_250_C": {"equation": "Hacac → acac* + H*, by O–H scission, with the H going to the face's N", "doubts": ["Some of these results are doubtful; see the notes after them."], "sort": "scission of its O–H bond at the face's N", "lengths_at_its_top_Å": {"O–H, parting": 1.25, "H–N, forming": 1.41}, "bader_charge_of_the_gas's_atoms_at_its_end_e": -1.26, "reaction_energy_eV": {"r²SCAN+rVV10": -3.53, "rev-vdW-DF2": -2.97, "optB88-vdW": -3.24, "spread": "0.56 eV (16%)"}, "vibrations": "calculated", "log10_prefactor_per_second_at_250_C": 13.2, "notes_on_the_results": {"doubts": ["Another proposed path, which might be lower, came to nothing in DFT."]}}, "other_reactions": [{"equation": "Hacac → C₅H₈O₂*, with new covalent bonds", "r²SCAN+rVV10": {"reaction_energy_eV": -2.39}, "notes_on_the_results": {"doubts": ["At 250 °C its product mostly falls back."]}}], "notes_on_the_results": {"doubts": ["The single point of the bound molecule has a force of 0.14 eV/Å, where the run that made its structure had 0.03. That run had no spin, and the single point has moments."]}}, "SiOCH": {"whole_molecule": {"held_by": "1 hydrogen bond between its O and the face's H", "shortest_distances_Å": {"its O to the face's H": 1.67}, "bader_charge_of_the_bound_molecule_e": 0.04, "binding_energy_eV": {"r²SCAN+rVV10": -0.84, "rev-vdW-DF2": -0.79, "optB88-vdW": -1.01, "ωB97M-V": -0.87}, "vibrations": "calculated", "desorption": {"log10_prefactor_per_second_at_250_C": 17.5, "log10_rate_constant_per_second": {"r²SCAN+rVV10": [8.8, 10.5, 11.6], "rev-vdW-DF2": [9.4, 11.0, 12.0], "optB88-vdW": [6.8, 8.9, 10.3], "HSE06-D3(BJ)": [8.2, 10.0, 11.2], "ωB97M-V": [8.5, 10.2, 11.4], "spread": [2.1, 1.7]}}}, "fastest_reaction_by_r²SCAN+rVV10_at_250_C": {"equation": "OH* + Hacac → acac* + H₂O", "doubts": ["Its top is the highest structure on the lowest way through all that DFT's search calculated, and may be no true saddle.", "Some of these results are doubtful; see the notes after them."], "sort": "condensation of its O–H with the face's O–H group", "lengths_at_its_top_Å": {"O–H, parting": 2.33, "Si–O, parting": 2.37, "H–O, forming": 0.98, "Si–O, forming": 1.65}, "reaction_energy_with_the_by_product_in_the_gas_eV": {"r²SCAN+rVV10": 0.31, "rev-vdW-DF2": 0.36, "optB88-vdW": 0.1, "HSE06-D3(BJ)": 0.22, "ωB97M-V": 0.09, "spread": "0.27 eV (87%)"}, "the_same_with_the_product_settled_to_a_lower_form_which_the_rates_do_not_use_eV": {"r²SCAN+rVV10": 0.0, "rev-vdW-DF2": 0.05, "optB88-vdW": -0.13, "HSE06-D3(BJ)": -0.03, "ωB97M-V": -0.12, "spread": "0.18 eV"}, "desorption_barrier_of_the_by_product_eV": {"r²SCAN+rVV10": 0.28, "rev-vdW-DF2": 0.21, "optB88-vdW": 0.26, "HSE06-D3(BJ)": 0.23, "ωB97M-V": 0.26, "spread": "0.07 eV (25%)"}, "vibrations": "calculated", "log10_prefactor_per_second_at_250_C": 11.7, "notes_on_the_results": {"doubts": ["An approximate top stands in for its transition state, so its rate is rough."]}}, "other_reactions": [{"equation": "Hacac → acac* + H*, by O–H scission, opening one of the face's Si–O bonds", "r²SCAN+rVV10": {"reaction_energy_eV": -1.02}, "notes_on_the_results": {"doubts": ["A path with a saddle 0.10 eV lower was passed over, for its poorer product or its other stages."]}}]}}, "inhibitor_layers": {"TaN(100)": {"form": "a layer of whole Hacac molecules (Hacac → Hacac*)", "doubts": ["Some of these results are doubtful; see the notes after them."], "molecules_in_the_cell": 4, "height_Å": 4.1, "bonds_to_the_face": {"O–Ta": {"for_each_molecule": 2.0, "mean_Å": 2.12}, "C–Ta": {"for_each_molecule": 1.2, "mean_Å": 2.37}}, "share_of_the_face_hidden_from_above": 0.87, "widest_opening_from_above_Å": 1.7, "widest_opening_with_one_missing_Å": 4.2, "energy_of_adding_the_first_eV": {"r²SCAN+rVV10": -3.47, "rev-vdW-DF2": -3.03, "optB88-vdW": -3.16, "spread": "0.44 eV (13%)"}, "notes_on_the_results": {"doubts": ["The program warned of the clean slab (uncompensated moments).", "The single point of the cell with 1 molecule lies 0.05 eV below its relaxation's last energy, so the two are in unlike electronic states.", "The single point of the cell with 5 molecules lies 0.10 eV below its relaxation's last energy, so the two are in unlike electronic states.", "In the layer with a hole other bonds changed as DFT relaxed it (1 C–O parted), which its energy includes."]}}, "SiOCH": {"form": "a layer of C₅H₇O₂ from Hacac, held by O–Si bonds, in place of some of the face's OH (Hacac + OH* → C₅H₇O₂* + H₂O)", "doubts": ["Some of these results are doubtful; see the notes after them."], "molecules_in_the_cell": 1, "molecules_per_nm2": 0.7, "height_Å": 2.1, "bonds_to_the_face": {"O–Si": {"for_each_molecule": 2.0}}, "share_of_the_face_hidden_from_above": 0.25, "widest_opening_from_above_Å": 8.6, "face's_protons_left_in_the_cell": {"O–H": 1}, "energy_of_adding_the_first_eV": {"r²SCAN+rVV10": 0.0, "rev-vdW-DF2": 0.04, "optB88-vdW": -0.14, "HSE06-D3(BJ)": -0.03, "ωB97M-V": -0.12, "spread": "0.18 eV"}, "notes_on_the_results": {"doubts": ["By r²SCAN+rVV10 this form wouldn't be taken up in 100 s at 100 Pa and then stay for a second, between 100 and 300 °C, so the layer may not form.", "The layer that we call full hides 25% of the face, not counting the face's own groups, and has an opening 8.6 Å wide. Molecules in another form might fill that."]}}}, "precursor_on_a_full_layer": {"SiOCH": "It wasn't calculated, since this layer isn't shown to stay at any of these temperatures, by any of the methods."}, "precursor_on_a_layer_with_one_molecule_missing": {"TaN(100)": {"cell": "1.54 nm², with 141 atoms in the slab and its layer, 3×3 k-points and a cutoff of 540 eV", "not_searched": ["The clean face's reaction Ru(EtCp)₂ → C₁₄H₁₇Ru* + H*, by C–H scission, with the H going to the face's N wasn't searched here.", "The products of scission of its Ru–EtCp bond didn't keep their bonds as DFT relaxed them."], "whole_molecule": {"held_by": "no bond or hydrogen bond, going by distances", "shortest_distances_Å": {"its H to an inhibitor's O": 2.05}, "height_of_its_Ru_above_the_undisturbed_layer's_highest_heavy_atom_Å": 0.9, "bader_charge_of_the_bound_molecule_e": 0.04, "binding_energy_eV": {"r²SCAN+rVV10": -1.02, "rev-vdW-DF2": -0.79, "optB88-vdW": -1.12, "spread": "0.33 eV (32%)"}, "vibrations": "estimated", "desorption": {"log10_prefactor_per_second_at_250_C": 18.2, "log10_rate_constant_per_second": {"r²SCAN+rVV10": [7.4, 9.5, 10.9], "rev-vdW-DF2": [10.2, 11.7, 12.8], "optB88-vdW": [6.2, 8.5, 10.1], "spread": [4.0, 3.2, 2.7]}}}, "fastest_reaction_by_r²SCAN+rVV10_at_250_C": {"equation": "Ru(EtCp)₂ → C₁₄H₁₇Ru* + H*, by C–H scission, on the face's metal atoms", "doubts": ["Some of these results are doubtful; see the notes after them."], "sort": "scission of one of its C–H bonds on the face's metal atoms", "lengths_at_its_top_Å": {"C–H, parting": 1.48}, "reaction_energy_eV": {"r²SCAN+rVV10": -1.41, "rev-vdW-DF2": -1.03, "optB88-vdW": -1.39, "spread": "0.38 eV (27%)"}, "vibrations": "estimated", "log10_prefactor_per_second_at_250_C": 12.6, "notes_on_the_results": {"doubts": ["Its saddle wasn't followed down to the reactants and the products."]}}, "other_reactions": [{"equation": "[C₅H₇O₂]H* + Ru(EtCp)₂ → [C₅H₇O₂]Ru(EtCp)* + EtCpH, where the inhibitor's group is in square brackets", "doubts": ["Some of these results are doubtful; see the notes after them."], "r²SCAN+rVV10": {"reaction_energy_with_the_by_product_in_the_gas_eV": -0.27}, "notes_on_the_results": {"doubts": ["Other bonds changed too, or an inhibitor was pushed up, and the energies include that."]}}], "notes_on_the_results": {"doubts": ["The precursor binds less strongly here than on the full layer. That layer's pose was tried here too, less the missing molecule, and did worse than there."]}}, "SiOCH": "It wasn't calculated, since this layer isn't shown to stay at any of these temperatures, by any of the methods."}, "comparison": {"about": "These are calculated steps on ideal slabs, and no forecast of whether or where a film grows, even where the methods agree. A rule that we built on such steps called 22 of 50 published cases of selective deposition rightly (44%), where always saying “no selectivity” gets 25. What follows comes from the same states as the rates above. The precursor's uptake is how often an empty site gains it for at least a second. Where the bound molecule stays that long, every collision is assumed to count, less any that a calculated saddle before that state turns back. Otherwise it's the collisions times the chance of its likeliest reaction that leaves its central atom there. It has a range where a product can fall back or carry that atom off, or where the whole molecule, if it ignored its neighbours, would fill most sites but leaves within a second, as the further step that uses that state up takes a second or no time. Where r²SCAN+rVV10 has a by-product leave within that second, its calculated exit is the further step, and gives no range. By our own criterion the inhibitor stays where a lone molecule takes the layer's form within 100 s at 100 Pa, and then can't return to the gas within a second. A form that loses an H to a metal, or an acidic one to a bare metallic nitride's N or a metal's adsorbed O (whose hop to the metal is assumed), stays instead unless it's over 0.2 eV uphill in free energy, with that H adsorbed or gone as H₂ at 0.1 Pa, and always where we lack the H's energy. The layer is then taken to be complete, unless heat removes one of its molecules, or takes one over the top of a scission on a metal (other than a β hydrogen's), within a second, which may only thin it, and the precursor then has no rate. Nor has it where a form that wouldn't last crosses such a top, or loses one of two fragments other than H, sooner than it returns to the gas. Otherwise, where no form stays the surface is taken to be clean, though a few molecules may still break there, and where only another form does, whose layer wasn't calculated, the precursor has no rate. A layer is full by our own cut-off on what a further molecule gains, and a missing molecule's site is as it was before the inhibitor came. Further bonds, cross-links and reactions of a molecule's leftover ligands are left out, and only a few sorts of loss were searched. A form that has given off a by-product is assumed not to return, though on a hydroxylated oxide it might, by taking a neighbouring OH's proton.", "the_inhibitor's_fate": {"TaN(100)": {"r²SCAN+rVV10": ["stays", "stays", "stays"], "rev-vdW-DF2": ["stays", "stays", "is thinned by heat"], "optB88-vdW": ["stays", "stays", "stays"]}, "SiOCH": {"r²SCAN+rVV10": ["reacts too slowly to stay", "reacts too slowly to stay", "reacts too slowly to stay"], "rev-vdW-DF2": ["reacts too slowly to stay", "reacts too slowly to stay", "reacts too slowly to stay"], "optB88-vdW": ["reacts too slowly to stay", "reacts too slowly to stay", "reacts too slowly to stay"], "HSE06-D3(BJ)": ["reacts too slowly to stay", "reacts too slowly to stay", "reacts too slowly to stay"], "ωB97M-V": ["reacts too slowly to stay", "reacts too slowly to stay", "reacts too slowly to stay"]}}, "log10_of_the_precursor's_uptake_on_TaN(100)_over_that_on_SiOCH": {"without the inhibitor": {"r²SCAN+rVV10": ["16.7 to 20.6"], "rev-vdW-DF2": ["12.9 to 15.9", 11.8, 9.2], "optB88-vdW": ["11.7 to 15.4", 11.5, 8.9]}}, "at_250_C": {"the inhibitor": "By r²SCAN+rVV10, on TaN(100) the inhibitor stays, and on SiOCH it reacts too slowly to stay. On TaN(100) a lone molecule also reacts with the face, which this layer of whole molecules leaves out. On TaN(100) no rate is given for the layer's loss by H₂. On SiOCH the inhibitor would react in about 10^4.7 s, so a longer dose or a slightly lower barrier would leave some of it. On SiOCH the inhibitor's own barrier is rough, as its top is no saddle.", "without the inhibitor": "By r²SCAN+rVV10, on TaN(100) the precursor is taken up by reacting (Ru(EtCp)₂ → Ru(EtCp)* + EtCp*), at about 10^1 s⁻¹. On TaN(100) part of that reaction's way has no calculated top, so the rate may be too high. On SiOCH the precursor is taken up by reacting (O–H* + Ru(EtCp)₂ → O–Ru(EtCp)* + EtCpH), at under 10^-10 s⁻¹. On SiOCH part of that reaction's way has no calculated top, so the rate may be too high. Its calculated uptake is at least tenfold faster on TaN(100) by all 3 methods."}}, "run_times": {"about": "Measured hours of all the calculations that this pair draws on, most of which other records share. A card is a GPU.", "programs": ["dft", "dft", "PET-MAD-S 1.6.0", "dft-python", "simple-dftd3 1.7"], "r²SCAN+rVV10": {"core_hours": 6816.58, "card_hours": 0.04}, "rev-vdW-DF2": {"core_hours": 405.6}, "optB88-vdW": {"core_hours": 473.44}, "HSE06-D3(BJ)": {"core_hours": 3.81, "card_hours": 0.08}, "ωB97M-V": {"core_hours": 13.32, "card_hours": 0.19}, "searches, and other runs": {"core_hours": 1233.8, "card_hours": 0.26}}}